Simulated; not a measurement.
{"formula": "Cu13TiSb3S16", "space_group": "P-43n", "property": "band gap", "method": {"name": "HSE06, without phonons or spin–orbit coupling", "program": "dft", "known_error": "In our tests on nine compounds of Cu with an early transition metal, HSE06 was usually too wide, by 0.3 eV on average, and in two such oxides of Ag it was within 0.25."}, "notes": ["Spin–orbit coupling, which is left out, may narrow this gap."], "caution": "The crystal's structure or ground state is in some doubt; see the notes after the results.", "values": {"band_gap_eV": 0.9, "gap_type": "direct", "valence_top_at": "Γ", "conduction_bottom_at": "Γ", "least_direct_gap_eV": 0.9, "band_gap_with_spin_orbit_eV": null}, "structure": {"cell": {"a": 10.743}, "sites": [["Cu", "6c", 0.25, 0.5, 0], ["Cu", "8e", 0.2503, 0.2503, 0.2503], ["Cu", "12f", 0.2546, 0, 0], ["Ti", "2a", 0, 0, 0], ["Sb", "6d", 0.25, 0, 0.5], ["S", "8e", 0.1229, 0.1229, 0.1229], ["S", "24i", 0.1207, 0.1324, 0.6299]], "relaxed_in": "r²SCAN", "starting_structure": "a calculated one from the Open Quantum Materials Database"}, "ground_state": {"method": "r²SCAN", "program": "dft", "energy_above_hull_meV_per_atom": 8, "band_gap_eV": 0.13, "band_gap_with_spin_orbit_eV": 0.1, "magnetic_order": "none"}, "notes_on_the_results": {"notes": ["HSE06 with spin–orbit coupling gave no result. By the plan of the DFT code, the quick way to the hybrid's levels with spin–orbit coupling needs more memory than this cell's run had here, and no run with more gave a result. Another build or program may need far less.", "The remaining notes are on the crystal's structure and ground state.", "The ground state's band edges weren't searched for again with spin–orbit coupling, so its gap with that may be too wide."]}, "run_times": {"this_property": ["HSE06 single point, 4 runs (66 atoms): from 25 s (4 k-points) to 62 s (2×2×2 k-mesh) on 32 vCPUs (Intel Xeon), summing to 2.9 min.", "HSE06 single point with band energies, 2 runs (66 atoms): 73 s (4 k-points, bands at 2 k-points) and 2.7 min (2×2×2 k-mesh, bands at 3 k-points) on 32 vCPUs (Intel Xeon).", "HSE06+SOC single point (66 atoms, 2×2×2 k-mesh): 12 min on 32 vCPUs (Intel Xeon).", "The DFT code, check of an input that wasn't run, unfinished: 54 s on 32 vCPUs (Intel Xeon).", "r²SCAN+SOC single point with band energies (66 atoms, 3×3×3 k-mesh, with a search for the band edges over many further k-points): 15 min on 16 vCPUs (Intel Xeon).", "Together these used 15 vCPU-hours.", "Of these, the runs added for a study of the band edges with spin–orbit coupling (methods run: r²SCAN+SOC) used 4.0 vCPU-hours.", "A calculation may also rest on runs that weren't added for it."]}}